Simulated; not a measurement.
{"formula": "Al2CS", "space_group": "I-42d", "property": "surface energy and band edges", "of": {"face": "(1 1 2)", "terminations": ["half a plane of Al, with Al at 0.42 Å and CS at 0.93 Å beneath it as cut", "half a plane of Al, with CS at 1.94 Å beneath it as cut"]}, "method": {"name": "r²SCAN on a slab", "program": "dft"}, "notes": ["The cut leaves half of one plane on each side, and a face that ends in a whole plane can have very different values.", "The cut breaks 9.4 Al–S (2.38 Å) and 4.7 Al–C (1.95 Å) bonds per nm², for the two new faces together.", "The slab's two sides differ, so its energy and stress are their means, and any pair of numbers is in the order of the terminations.", "The slab is bare and stoichiometric. A learned potential (PET-OMat) chose its cut.", "The remaining notes are on the crystal's structure and ground state.", "The gap in r²SCAN is typically 20 to 30% too narrow, by our tests."], "caution": "Some of these results are doubtful; see the notes after them.", "values": {"mean_surface_energy_J_per_m2": null, "ionisation_energy_eV": null, "electron_affinity_eV": null}, "structure": {"cell": {"a": 5.015, "c": 9.68}, "sites": [["Al", "8d", 0.1762, 0.25, 0.125], ["C", "4a", 0, 0, 0], ["S", "4b", 0, 0, 0.5]], "relaxed_in": "r²SCAN", "starting_structure": "a calculated one from the Open Quantum Materials Database", "slab": {"atoms": 48, "thickness_A": 17.2, "surface_cell": {"a": 6.0, "b": 7.09, "gamma": 90.0}}}, "ground_state": {"method": "r²SCAN", "program": "dft", "energy_above_hull_meV_per_atom": 0, "magnetic_order": "none"}, "notes_on_the_results": {"notes": ["As cut, the slab has an electric field inside, from a polar cut or from charge that passes between its sides, and it wasn't relaxed. Another termination of this face needn't have one. Such a field tilts a slab's levels, and makes its energy depend on its thickness. So its figures are unreliable, and none is given as a value."], "on_the_method": {"known_error": "None applies, since it gives no value."}}, "run_times": {"this_property": ["The learned potential PET-OMat, first guess at the structure, which DFT may not use (8 atoms): 7 s on 4 vCPUs (Intel Xeon).", "The learned potential PET-OMat, screening and relaxations of candidate slabs, 4 runs (at most 128 atoms): from 43 s (1 face) to 4.4 min (13 faces) on 16 vCPUs (Intel Xeon), summing to 6.7 min.", "r²SCAN relaxation in a fixed cell (24 atoms, 9 k-points, cell with vacuum, 5 steps): 41 s on 4 vCPUs (Intel Xeon Platinum 8175M).", "r²SCAN relaxation in a fixed cell, 6 runs (cell with vacuum): from 16 s (40 atoms, 9 k-points, 5 steps) to 1.7 min (80 atoms, 24 k-points, 6 steps) on 16 vCPUs (AMD EPYC), summing to 4.2 min.", "r²SCAN single point, 9 runs: from 5 s (8 atoms, 96 k-points) to 78 s (8 atoms, 1,656 k-points) on 4 vCPUs, summing to 3.6 min.", "r²SCAN single point, 14 runs: from 15 s (48 atoms, 8 k-points, cell with vacuum) to 2.5 min (80 atoms, 54 k-points, cell with vacuum) on 16 vCPUs (AMD EPYC), summing to 13 min.", "r²SCAN single point with band energies, 2 runs (cell with vacuum): 31 s (40 atoms, 16 k-points, bands at 20 k-points) and 63 s (80 atoms, 18 k-points, bands at 18 k-points) on 16 vCPUs (AMD EPYC).", "r²SCAN single point with band energies (8 atoms, 75 k-points, bands at 1 k-point): 5 s on 4 vCPUs (AMD EPYC).", "HSE06 single point with band energies (8 atoms, 75 k-points, bands at 2 k-points): 12 s on 16 vCPUs (AMD EPYC).", "HSE06 single point, 3 runs (cell with vacuum): from 40 s (24 atoms, 4 k-points) to 18 min (48 atoms, 12 k-points) on 16 vCPUs (AMD EPYC), summing to 30 min.", "Together these used 15 vCPU-hours.", "These runs were for 5 cuts of its faces together."]}}